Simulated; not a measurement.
{"formula": "RbHoGeS3", "space_group": "P2_1/m", "property": "relaxed structure and formation energy", "method": {"name": "r²SCAN+rVV10", "program": "our DFT code"}, "notes": ["A learned potential took the relaxation's first steps, and DFT finished it. No distortion of lower symmetry was looked for, except any that an order of spins or orbitals brings, so the crystal may be unstable against one.", "The hull is built from a list of measured and predicted phases of these elements, in the same method. Most of those were relaxed by a learned potential and then loosely by DFT, which in a few left the potential's cell as it was.", "A label such as S1 counts that element's sites, in the structure's order.", "Our list of phases has no other structure of this formula, so none was compared.", "Ho is calculated as trivalent, with its 4f electrons held in the core, so their moment and levels are left out. Its PAW file is pslibrary's, regenerated with an added f projector that was set by agreement with VASP.", "Holding 4f in the core leaves false steps in formation energy from one lanthanide to the next. The energy above the hull mostly cancels these steps. A frozen 4f shell overstates the lanthanides' contraction. In our r²SCAN tests against measured cells, insulators' volumes were typically 2% too large with Pr or Nd and 1 to 2% too small with Dy to Tm, against 0.5% too large with Y, La or Lu.", "The gap in r²SCAN+rVV10 is typically 20 to 30% too narrow, by our tests."], "values": {"formation_energy_eV_per_atom": -1.545, "energy_above_hull_meV_per_atom": 36, "band_gap_eV": 1.37, "gap_is_direct": false, "least_direct_gap_eV": 1.46, "density_g_per_cm3": 4.25, "volume_Å3_per_atom": 27.32, "magnetic_order_without_4f_moments": "none", "dimensions_of_bonding": 3, "is_polar": false, "nearest_neighbours_Å": {"Ge–S": 2.31, "Ho–S": 2.68, "Rb–S": 3.31}, "neighbours": {"Rb": "7 S at 3.31 to 3.64 Å and 1 Ge at 3.43 Å", "Ho": "6 S (1 at 2.68, 2 at 2.69 and 3 at 2.75 Å) [HoS₆ octahedron, angles 84 to 96°]", "Ge": "3 S (1 at 2.31 and 2 at 2.50 Å) [GeS₃ trigonal pyramid]", "S1": "1 Ge at 2.31 Å, 2 Ho at 2.75 Å and 2 Rb at 3.42 Å", "S2": "3 Ho (1 at 2.68 and 2 at 2.69 Å) and 2 Rb at 3.31 Å", "S3": "2 Ge at 2.50 Å, 1 Ho at 2.75 Å and 3 Rb (1 at 3.44 and 2 at 3.64 Å)"}, "shortest_distances_of_other_pairs_Å": {"Ge–Ge": 2.9, "Ho–Ge": 3.58, "Ho–Ho": 3.85, "Rb–Rb": 3.87}, "lowest_mixture_of_other_formulas": [{"formula": "Rb2Ge2S5", "space_group": "C2/c", "share_of_atoms": 0.375, "formation_energy_eV_per_atom": -0.922, "structure_is_from": "the Materials Project"}, {"formula": "RbHoS2", "space_group": "R-3m", "share_of_atoms": 0.333, "formation_energy_eV_per_atom": -2.183, "structure_is_from": "the Materials Project"}, {"formula": "Ho2S3", "space_group": "Pnma", "share_of_atoms": 0.208, "formation_energy_eV_per_atom": -2.435, "structure_is_from": "the Materials Project"}, {"formula": "Ge", "share_of_atoms": 0.083}], "energy_above_that_mixture_meV_per_atom": 36}, "structure": {"cell": {"a": 8.394, "b": 3.865, "c": 10.75, "beta": 109.98}, "sites": [["Rb", "2e", 0.2359, 0.25, 0.2785], ["Ho", "2e", 0.6365, 0.25, 0.1542], ["Ge", "2e", 0.1322, 0.25, 0.5607], ["S", "2e", 0.1163, 0.25, 0.7709], ["S", "2e", 0.5995, 0.25, 0.8969], ["S", "2e", 0.6708, 0.25, 0.4178]], "relaxed_in": "r²SCAN+rVV10", "before_relaxation": {"source": "a calculated one from the Open Quantum Materials Database", "space_group": "P2_1/m", "cell": {"a": 8.555, "b": 3.915, "c": 10.871, "beta": 109.88}, "sites": [["Rb", "2e", 0.2287, 0.25, 0.272], ["Ho", "2e", 0.6346, 0.25, 0.1535], ["Ge", "2e", 0.1338, 0.25, 0.5636], ["S", "2e", 0.1217, 0.25, 0.7756], ["S", "2e", 0.5968, 0.25, 0.8966], ["S", "2e", 0.6728, 0.25, 0.4161]]}}, "notes_on_the_results": {"notes": ["Through its 6 S, Ho shares edges with 4 Ho and 2 Ge. Through its 3 S, Ge shares edges with 2 Ho, and corners with 2 Ge (Ge–S–Ge 101°). That count leaves out Rb.", "The formation energy is relative to bcc Rb, hcp Ho (taken without spin, though weak 5d moments would lower that metal by about 20 meV per atom in r²SCAN with 4f frozen), diamond Ge and orthorhombic S₈.", "No moments survive from a start with parallel spins.", "The band gap is indirect, from a point near k = (0.06, 0.1, −0.07) to Γ. At their nearest, the two edges' k-points lie 0.17 Å⁻¹ apart. The least direct gap lies at Γ. Here k is in the reciprocal axes of the conventional cell."], "on_the_method": {"known_error": "On compounds with a large volume per atom in our tests, it missed measured formation enthalpies by 0.06 eV per atom and volumes by 1.7% on average. Its competing phases and elements may have used any of our builds. Put on one zero, their energies agreed within 0.13 meV per atom in nine of ten, but about one magnetic run in fifty ended in another state."}}, "run_times": {"relaxation_and_ground_state": ["The learned potential PET-OMat, first guess at the structure, which DFT may not use (12 atoms): 6 s on 4 vCPUs (AMD EPYC).", "Our DFT code, r²SCAN+rVV10 single point (12 atoms, 30 k-points, spin-polarised): 24 s on 4 vCPUs (Intel Xeon).", "Our DFT code, r²SCAN+rVV10 single point (12 atoms, 120 k-points): 8 s on 16 vCPUs (Intel Xeon).", "Our DFT code, r²SCAN+rVV10 relaxation (12 atoms, 30 k-points, 6 steps): 14 s on 16 vCPUs (Intel Xeon).", "Our DFT code, r²SCAN+rVV10 single point with band energies, 2 runs (12 atoms, 30 k-points): 6 s (bands at 28 k-points) and 7 s (bands at 69 k-points) on 16 vCPUs.", "Together these used 11 vCPU-minutes."]}}